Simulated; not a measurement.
{"formula": "ScMg3Rh3", "space_group": "Cmmm", "property": "electric field gradients and quadrupole couplings", "method": {"name": "r²SCAN", "program": "dft", "known_error": "In our tests on 74 crystals, 83 quadrupole couplings of various elements lay typically 10% from the measured ones, and within 25% four times in five, though small ones can be far off."}, "notes": ["The gradients are for atoms at rest. Vzz is the tensor's principal value of largest size. A coupling is the size of eQVzz/h, for the isotope's tabulated quadrupole moment Q (Stone, IAEA, INDC(NDS)-0833, 2021). A site's number counts its element's sites in the structure's order."], "caution": "Some of these results are doubtful; see the notes after them.", "structure": {"cell": {"a": 8.793, "b": 8.936, "c": 6.185}, "sites": [["Sc", "4i", 0, 0.2371, 0], ["Mg", "4g", 0.2494, 0, 0], ["Mg", "4h", 0.2512, 0, 0.5], ["Mg", "4j", 0, 0.2463, 0.5], ["Rh", "4k", 0, 0, 0.2527], ["Rh", "8m", 0.25, 0.25, 0.2512]], "relaxed_in": "r²SCAN", "starting_structure": "a calculated one from the Alexandria database"}, "values": {"sites": {"Sc": {"Vzz_1e21_V_per_m2": 3.32, "asymmetry": 0.85, "Vzz_axis": "along b", "isotope": "45Sc", "quadrupole_coupling_size_MHz": 17.7, "highest_NQR_line_MHz": 3.49}, "Mg1": {"Vzz_1e21_V_per_m2": 1.44, "asymmetry": 0.84, "isotope": "25Mg", "quadrupole_coupling_size_MHz": 6.91, "highest_NQR_line_MHz": 1.88}, "Mg2": {"Vzz_1e21_V_per_m2": 1.45, "asymmetry": 0.76, "isotope": "25Mg", "quadrupole_coupling_size_MHz": 6.96, "highest_NQR_line_MHz": 1.92}, "Mg3": {"Vzz_1e21_V_per_m2": 1.39, "asymmetry": 0.77, "isotope": "25Mg", "quadrupole_coupling_size_MHz": 6.69, "highest_NQR_line_MHz": 1.84}, "Rh1": {"Vzz_1e21_V_per_m2": -4.08, "asymmetry": 0.78}, "Rh2": {"Vzz_1e21_V_per_m2": 8.77, "asymmetry": 0.43}}}, "ground_state": {"method": "r²SCAN", "program": "dft", "energy_above_hull_meV_per_atom": 71, "magnetic_order": "none"}, "notes_on_the_results": {"notes": ["At Mg1, Mg2, Mg3, Rh1 and Rh2, a coarser mesh of k-points may change the gradient by up to a quarter, or by 0.04 × 10²¹ V/m² where it is small.", "Where the asymmetry is near 1, Vzz's sign and axis say little."]}, "run_times": {"this_property": ["r²SCAN single point with electric field gradients, 2 runs (14 atoms): 7 s (360 k-points) and 12 s (800 k-points) on 16 vCPUs (AMD EPYC)."]}}